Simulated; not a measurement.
{"formula": "La2Ru3", "space_group": "Cmce", "property": "plasma frequency and Fermi velocity", "method": {"name": "r²SCAN", "program": "The DFT code and BoltzTraP2 26.3.1", "known_error": "In our tests on 28 metals, its plasma frequencies missed the measured ones by 13% in the median and were mostly too high, most of all in the magnets Fe and FeSn, at 1.7 and 2.6 times the measured."}, "notes": ["BoltzTraP2 interpolated the bands from 1141 irreducible k-points. The sums over the Fermi surface are at 300 K, without spin–orbit coupling. The plasma frequency is Drude's, unscreened. All electrons are taken to have one mean free path λ, which isn't calculated. Correlations that make electrons heavier are left out."], "structure": {"cell": {"a": 6.045, "b": 9.861, "c": 7.37}, "sites": [["La", "8f", 0, 0.1666, 0.4081], ["Ru", "4a", 0, 0, 0], ["Ru", "8e", 0.25, 0.4347, 0.25]], "relaxed_in": "r²SCAN", "starting_structure": "a calculated one from the Alexandria database"}, "values": {"plasma_frequency_eV": 2.64, "rms_fermi_velocity_1e5_m_per_s": 3.63, "resistivity_times_mean_free_path_1e-16_ohm_m2": 28.5, "lowest_plasma_frequency_eV": 1.03, "highest_plasma_frequency_eV": 3.31, "resistivity_times_mean_free_path_along_best_axis_1e-16_ohm_m2": 19.1, "resistivity_times_mean_free_path_along_worst_axis_1e-16_ohm_m2": 140}, "ground_state": {"method": "r²SCAN", "program": "dft", "energy_above_hull_meV_per_atom": 12, "magnetic_order": "none"}, "notes_on_the_results": {"notes": ["The plasma frequency is 3.31 eV along a, 2.98 along c and 1.03 along b, with a root mean square of 2.64. On their own k-mesh, these sums have 0.44 states per eV and atom at the Fermi level.", "The resistivity times λ is 19.1 × 10⁻¹⁶ Ω m² along a, 21.9 along c and 140 along b, with a harmonic mean of 28.5."]}, "run_times": {"this_property": ["r²SCAN single point with band energies, 7 runs (10 atoms, 192 k-points): from 13 s (bands at 69 k-points) to 38 s (bands at 1,141 k-points) on 16 vCPUs (AMD EPYC), summing to 2.9 min.", "BoltzTraP2, band interpolation and Boltzmann transport, 4 runs (10 atoms, 8 bands): from 3 s (177 irreducible k-points) to 8 s (1,141 irreducible k-points) on 4 vCPUs (AMD EPYC), summing to 19 s.", "Together these used 48 vCPU-minutes."]}}